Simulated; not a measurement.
{"formula": "Mg2Ge", "space_group": "Fm-3m", "property": "point defect", "of": {"defect": "C on Ge's site"}, "method": {"name": "DD-RSH-CAM supercell at one k-point, with the atoms held where r²SCAN left them after a search in PBEsol, and corrected for its size", "program": "VASP 6.6.1, with our DFT code for the band gap and the permittivities, and pydefect 0.10.1 for the correction", "known_error": "This sort of defect wasn't checked systematically, but donors' levels deeper than 0.1 eV were 0.4 eV from measured ones on average, and anion vacancies' 0.2 eV."}, "notes": ["Charges from +2 to −2 were calculated, in a supercell of 48 atoms whose images lie 11.0 Å apart. There, at one mean-value k-point, away from Γ, VASP relaxed twelve defect structures with PBEsol, and then, with r²SCAN, the best at each charge that the defect held. A relaxation stops, often at its first step in the second functional, once it is predicted to gain under 4 meV more in the first or 8 meV in the second, and that gain is counted. One that runs out of steps may have up to 50 meV left. The size correction (after Kumagai and Oba) uses a static permittivity of 19.6.", "An electron that might trap itself beside it wasn't sought. Only the nearest neighbours are listed, so longer bonds may be left out."], "caution": "The crystal's structure or ground state is in some doubt; see the notes after the results.", "values": {"host_band_gap_eV": 0.49, "stable_charges": [0], "transition_levels": []}, "structure": {"cell": {"a": 6.367}, "sites": [["Mg", "8c", 0.25, 0.25, 0.25], ["Ge", "4a", 0, 0, 0]], "relaxed_in": "r²SCAN", "starting_structure": "a measured one from the Crystallography Open Database"}, "ground_state": {"method": "r²SCAN", "program": "our DFT code", "energy_above_hull_meV_per_atom": 0, "magnetic_order": "none"}, "notes_on_the_results": {"notes": ["VASP then ran DD-RSH-CAM on one of the defect's structures and on the perfect cell, with the atoms held. Those are the states that were stable in r²SCAN or might become so, and the hybrid hasn't tested any other charge. The valence-band top is the perfect cell's highest level, moved by r²SCAN's step from its k-point to the true top, and the gap of 0.5 eV is DD-RSH-CAM's by our DFT code. DD-RSH-CAM's share of exact exchange falls from 100% at short range to 8% at long range, which is the inverse of the crystal's electronic permittivity, and is half way between at 0.4 Å.", "The defect is neutral at every Fermi level, with no level found in the gap. No positive state was found to be stable in the gap. No negative state was found to be stable in the gap.", "Counting from the valence-band top, the study from r²SCAN's energies, in HSE06's gap of 0.5 eV, has no level in the gap.", "At a charge of 0, it has 8 Mg at 2.54 to 2.58 Å, where Ge had 8 Mg at 2.76 Å.", "The remaining notes are on the crystal's structure and ground state.", "In r²SCAN, a gap as narrow as this crystal's is often half the real one, or less."]}, "run_times": {"this_property": ["Our DFT code, r²SCAN DFPT permittivity and Born charges with their ground state (3 atoms, 6×6×6 k-mesh, 9×9×9 k-mesh for the density and further k-points of its own for the field's response): 18 s on 4 vCPUs (AMD EPYC).", "Our DFT code, RPA@r²SCAN dielectric matrix at one q-point with its ground state (3 atoms, 2×2×2 k-mesh, 579 empty bands, 150 eV screening cutoff): 4 s on 4 vCPUs (Intel Xeon).", "Our DFT code, DD-RSH-CAM single point (3 atoms, 6×6×6 k-mesh): 9 s on 16 vCPUs (AMD EPYC).", "Our DFT code, DD-RSH-CAM's screened stand-in single point with band energies (3 atoms, 6×6×6 k-mesh, bands at 1 k-point): 12 s on 16 vCPUs (AMD EPYC).", "Our DFT code, r²SCAN single point (3 atoms, 5×5×5 k-mesh): 3 s on 4 vCPUs (Intel Xeon).", "Our DFT code, HSE06 single point with band energies (3 atoms, 6×6×6 k-mesh, bands at 1 k-point): 9 s on 16 vCPUs (Intel Xeon).", "Our DFT code, r²SCAN single point with band energies (3 atoms, 7×7×7 k-mesh, bands at 4 k-points): 4 s on 4 vCPUs (Intel Xeon).", "Our DFT code, r²SCAN DFPT Γ-point phonons, permittivity and Born charges with their ground state (3 atoms, 6×6×6 k-mesh, 9×9×9 k-mesh for the density and further k-points of its own for the field's response): 27 s on 4 vCPUs (Intel Xeon).", "pydefect, finite-size charge corrections, 11 runs: 2 s each on 4 vCPUs (AMD EPYC), summing to 22 s.", "Its runs, timed or not, include those on the perfect crystal, and the semilocal search for the defect's structures."]}}